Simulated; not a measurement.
{"formula": "Sc3Ni8Sb", "space_group": "R3m", "property": "relaxed structure and formation energy", "method": {"name": "r²SCAN", "program": "dft", "known_error": "On magnetic metals in our tests, it missed measured formation enthalpies by 0.08 eV per atom and volumes by 2% on average. Its competing phases and elements may have used any of our builds. Put on one zero, their energies agreed within 0.13 meV per atom in nine of ten, but about one magnetic run in fifty ended in another state."}, "notes": ["A learned potential took the relaxation's first steps, and DFT finished it. No distortion of lower symmetry was looked for, except any that an order of spins or orbitals brings, so the crystal may be unstable against one.", "The values with spin–orbit coupling rest on a further run, with no atom moved and the spins started along c. All the others leave it out.", "The hull is built from a list of measured and predicted phases of these elements, in the same method. Most of those were relaxed by a learned potential and then loosely by DFT, which in a few left the potential's cell as it was.", "In our tests the cohesive energies of 22 transition metals missed by 0.4 eV per atom on average, and a compound carries its elements' errors in proportion.", "The states at the Fermi level are averaged over about 0.1 eV.", "A label such as Sc1 counts that element's sites, in the structure's order.", "The formation energy is relative to hcp Sc (ferromagnetic in r²SCAN, unlike the real metal; the moments lower that metal by about 40 meV per Sc atom), ferromagnetic fcc Ni and rhombohedral Sb.", "Our list of phases has no other structure of this formula, so none was compared."], "caution": "Some of these results are doubtful; see the notes after them.", "values": {"formation_energy_eV_per_atom": -0.424, "energy_above_hull_meV_per_atom": 94, "cohesive_energy_eV_per_atom": 4.74, "band_gap_eV": 0.0, "states_at_fermi_level_per_eV_per_atom": 0.76, "unenhanced_sommerfeld_coefficient_mJ_per_K2_per_mol_of_atoms": 1.8, "density_g_per_cm3": 7.49, "volume_Å3_per_atom": 13.41, "magnetic_order": "antiferromagnetic", "kind_of_order_is_decided_in_this_method": false, "net_moment_μB_per_formula_unit": 0.0, "formation_energy_with_spin_orbit_eV_per_atom": -0.422, "band_gap_with_spin_orbit_eV": 0.0, "states_at_fermi_level_with_spin_orbit_per_eV_per_atom": 0.77, "dimensions_of_bonding": 3, "is_polar": true, "nearest_neighbours_Å": {"Ni–Ni": 2.39, "Sc–Ni": 2.79, "Ni–Sb": 2.83}, "neighbours": {"Sc1": "12 Ni (3 at 2.84, 3 at 2.86 and 6 at 2.87 Å), 3 Sb at 2.94 Å and 1 Sc at 3.00 Å", "Sc2": "12 Ni (3 at 2.81, 6 at 2.83 and 3 at 2.84 Å) and 4 Sc (3 at 2.99 and 1 at 3.00 Å)", "Sc3": "12 Ni (6 at 2.79, 3 at 2.85 and 3 at 2.87 Å), 1 Sb at 2.97 Å and 3 Sc at 2.99 Å", "Ni1": "6 Ni at 2.45 Å, 3 Sb at 2.83 Å and 3 Sc at 2.84 Å [icosahedron]", "Ni2": "6 Ni (3 at 2.39 and 3 at 2.40 Å) and 6 Sc (3 at 2.84 and 3 at 2.85 Å) [icosahedron]", "Ni3": "6 Ni at 2.39 to 2.45 Å, 1 Sb at 2.83 Å and 5 Sc (2 at 2.83 and 3 at 2.87 Å) [icosahedron]", "Ni4": "6 Ni at 2.40 to 2.45 Å, 4 Sc (2 at 2.79, 1 at 2.81 and 1 at 2.86 Å) and 2 Sb at 2.89 Å [icosahedron]", "Sb": "12 Ni (6 at 2.83 and 6 at 2.89 Å) and 4 Sc (3 at 2.94 and 1 at 2.97 Å)"}, "lowest_mixture_of_other_formulas": [{"formula": "ScNi4", "space_group": "C2/m", "share_of_atoms": 0.417, "formation_energy_eV_per_atom": -0.329, "structure_is_by_analogy": true}, {"formula": "ScNi3", "space_group": "R-3m", "share_of_atoms": 0.333, "formation_energy_eV_per_atom": -0.401, "structure_is_by_analogy": true}, {"formula": "ScNiSb", "space_group": "F-43m", "share_of_atoms": 0.25, "formation_energy_eV_per_atom": -0.986, "structure_is_from": "the Materials Project"}], "energy_above_that_mixture_meV_per_atom": 94}, "structure": {"cell": {"a": 4.844, "c": 23.766}, "sites": [["Sc", "3a", 0, 0, 0], ["Sc", "3a", 0, 0, 0.1261], ["Sc", "3a", 0, 0, 0.5036], ["Ni", "3a", 0, 0, 0.3134], ["Ni", "3a", 0, 0, 0.813], ["Ni", "9b", 0.1661, 0.8339, 0.3982], ["Ni", "9b", 0.1671, 0.8329, 0.8952], ["Sb", "3a", 0, 0, 0.6283]], "relaxed_in": "r²SCAN", "before_relaxation": {"source": "a calculated one from the Alexandria database", "space_group": "R3m", "cell": {"a": 4.891, "c": 24.038}, "sites": [["Sc", "3a", 0, 0, 0], ["Sc", "3a", 0, 0, 0.1265], ["Sc", "3a", 0, 0, 0.5044], ["Ni", "3a", 0, 0, 0.3137], ["Ni", "3a", 0, 0, 0.8133], ["Ni", "9b", 0.1658, 0.8342, 0.3987], ["Ni", "9b", 0.1671, 0.8329, 0.8953], ["Sb", "3a", 0, 0, 0.6291]]}}, "notes_on_the_results": {"notes": ["The magnetic order is undecided, since the lowest states are too close to rank with confidence. Only some starts reach its moments, and DFT often gives such a metal moments that the real one lacks, so this one's may not be real."]}, "run_times": {"relaxation_and_ground_state": ["The learned potential PET-OMat, first guess at the structure, which DFT may not use (12 atoms): 8 s on 4 vCPUs (AMD EPYC).", "r²SCAN single point, 12 runs (12 atoms): from 13 s (242 k-points, light settings) to 76 s (242 k-points, spin-polarised, light settings) on 4 vCPUs, summing to 8.5 min.", "r²SCAN single point, 9 runs (spin-polarised): from 14 s (24 atoms, 121 k-points, light settings) to 1.8 min (12 atoms, 500 k-points) on 16 vCPUs, summing to 7.5 min.", "r²SCAN relaxation, 2 runs (12 atoms, 256 k-points, spin-polarised): 32 s (6 steps) and 57 s (7 steps) on 16 vCPUs.", "r²SCAN single point with band energies (24 atoms, 392 k-points, bands at 88 k-points, spin-polarised): 71 s on 16 vCPUs (AMD EPYC).", "r²SCAN single point with density of states (24 atoms, 100 k-points, 800-point k-mesh for the density of states, spin-polarised): 66 s on 16 vCPUs (Intel Xeon).", "r²SCAN+SOC single point with density of states (24 atoms, 100 k-points, 800-point k-mesh for the density of states): 2.3 min on 16 vCPUs (Intel Xeon).", "Together these used 4.2 vCPU-hours."]}}